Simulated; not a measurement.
{"formula": "Zr2Fe2Zn", "space_group": "Immm", "property": "altermagnetism and spin splitting", "method": {"name": "r²SCAN", "program": "dft", "known_error": "Its classing of a given order agreed with a second analysis for all 137 antiferromagnets in our tests, so it is as sure as the calculated order and structure."}, "notes": ["The remaining notes are on the crystal's structure and ground state.", "r²SCAN puts the magnetic metals Cr, Fe and Co too low in energy beside many of their compounds, so one that has been made can seem unstable, most of all where that element is among its competing phases.", "r²SCAN can give a metal moments that are too large, or that the real one lacks, and can choose the wrong order."], "structure": {"cell": {"a": 4.02, "b": 5.307, "c": 7.753}, "sites": [["Zr", "4i", 0, 0, 0.2952], ["Fe", "4g", 0, 0.2879, 0], ["Zn", "2b", 0, 0.5, 0.5]], "relaxed_in": "r²SCAN", "starting_structure": "a calculated one from the Alexandria database"}, "values": {"is_altermagnet": false, "largest_spin_moment_within_a_sphere_μB": 2.04}, "ground_state": {"method": "r²SCAN", "program": "dft", "energy_above_hull_meV_per_atom": 180, "magnetic_order": "antiferromagnetic"}, "notes_on_the_results": {"notes": ["In the calculated order, spins are parallel out to 4.02 Å, and opposed in all of the Fe–Fe pairs at 4.39 Å and in none at 4.61 Å. The real crystal's pattern can be another.", "It isn't an altermagnet, since a translation takes one spin's atoms to the other's, which makes the two spins' bands the same at every k-point. None of the orders that were searched is one."]}}